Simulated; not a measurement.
{"material": "Au₂Bi on diamond(001)", "family": "contacts to diamond", "design": {"semiconductor": "diamond", "face": "(001)", "contact": "Au2Bi", "termination": null}, "name": "Au₂Bi on diamond(001)", "semiconductor": "diamond", "semiconductor_face": "(001)", "contact": "Au2Bi", "contact_structure": "relaxed from COD 9013900", "contact_space_group": "Fd-3m", "spin": "none, so any magnetic order is left out", "terminating_element": null, "segregated_element": null, "method": "Periodic cells of alternating semiconductor and contact, each with two interfaces and its own orientation of the contact, which takes the strain. The learned potential PET-MAD chose each cell's endings and arrangement. Our DFT code then relaxed all but the semiconductor's middle in r²SCAN (PAW, 480 eV). A barrier joins r²SCAN's Fermi level to the bulk's HSE06 band edges through the electrostatic potential in that middle, with spin–orbit coupling in the valence edge. It and the interface energy are means of the cell's two interfaces. The interface energy is against the bulk semiconductor and the strained contact, whose strain energy is the learned potential's, at the chemical potentials given, which are in the middle of any range that is left free, and against the pure element for any added atoms. That with no reservoir has each cell at the potentials that favour it least, of those that the two crystals allow. A relaxation has settled once its forces are under 0.12 eV/Å and the next step promises under 0.03 eV, or once they are under 0.35 eV/Å and two steps have gained under 0.03 eV.", "check_against_measurements": {"summary": "This method failed its comparison with measurements on such contacts. Against published hole barriers of 38 contacts on bare or terminated diamond, it was 0.62 eV off (root mean square), and 0.31 eV too high on average. The difference between two contacts or terminations was 0.66 eV off, which ties with the 0.67 eV of predicting none. Compounds and interface energies are unchecked. That comparison came before terminated faces were made to keep their order, and a rerun of most of those cases was no better. The calculated gap is 5.30 eV, against a measured 5.47 (as quoted by Baumann and Nemanich, Journal of Applied Physics 83, 2072, 1998). So these values are this method's, and aren't known to be a real contact's.", "properties": {}}, "notes": ["with one cell, the barrier is that of the arrangement found, and another search could give a different one", "every interface is clean and at 0 K; the search lets the outer 3 to 4 Å of each crystal mix, which for a reactive metal can take up most or all of the contact, as that may be only 11 Å thick", "the search is short and can miss the lowest arrangement, and the barriers have no image lowering or band bending", "the k-mesh is shifted to leave out the zone's centre, so states at a band's very edge aren't sampled; a negative barrier means that the Fermi level lies in the band, and its size is rough", "VASP supplied the band edges' small steps from the k-mesh to the true extrema, and the spin–orbit shift"], "electron_barrier_eV": 4.23, "hole_barrier_eV": 1.07, "hse06_band_gap_eV": 5.3, "interface_energy_J_per_m2": 4.73, "interface_energy_with_no_reservoir_J_per_m2": 4.73, "values_are": "means over the cells", "cells_without_a_result": 0, "barrier_standard_error_eV": 0.14, "barrier_standard_error_is": "from the 0.14 eV by which such a contact's cells usually scatter", "chemical_potentials_against_the_elements_eV": {"C": 0.0, "Au": 0.02, "Bi": 0.02}, "cells": [{"contact_face": "(100)", "contact_strains_percent": [-0.8, -0.8], "area_angstrom2": 31.7, "formula": "C100Au16Bi7", "electron_barrier_eV": 4.23, "hole_barrier_eV": 1.07, "interface_energy_J_per_m2": 4.73, "k_mesh": [6, 6, 1], "largest_force_eV_per_angstrom": 0.268, "relaxation_settled": true, "thickest_mixed_layer_angstrom": 0.0, "contact_atoms": 23, "contact_atoms_over_3.6_angstrom_from_the_semiconductors": 15, "structure_from_the_learned_potential": {"lattice_angstrom": [[2.518, 5.035, 0.0], [-5.035, 2.518, 0.0], [-2.962, -0.706, 34.012]], "species": ["Bi", "Au", "Bi", "Au", "Au", "Au", "C", "C", "C", "C", "C", "C", "C", "C", "C", "C", "C", "C", "C", "C", "C", "C", "C", "C", "C", "C", "C", "C", "C", "C", "C", "C", "C", "C", "C", "C", "C", "C", "C", "C", "C", "C", "C", "C", "C", "C", "C", "C", "C", "C", "C", "C", "C", "C", "C", "C", "C", "C", "C", "C", "C", "C", "C", "C", "C", "C", "C", "C", "C", "C", "C", "C", "C", "C", "C", "C", "C", "C", "C", "C", "C", "C", "C", "C", "C", "C", "C", "C", "C", "C", "C", "C", "C", "C", "C", "C", "C", "C", "C", "C", "C", "C", "C", "C", "C", "C", "Au", "Bi", "Au", "Au", "Au", "Bi", "Au", "Au", "Bi", "Au", "Au", "Bi", "Au", "Au", "Bi", "Au", "Au"], "cartesian_positions_angstrom": [[-1.597, 5.6, -13.312], [1.25, 5.098, -12.714], [-4.003, 3.844, -11.173], [-1.013, 3.757, -11.043], [-2.263, 1.304, -10.435], [-2.755, 6.304, -10.452], [-1.249, 6.304, -8.914], [-0.728, 3.782, -8.857], [-4.287, 3.775, -8.839], [0.88, 3.784, -8.772], [-0.87, 1.256, -8.76], [-1.184, 5.048, -8.081], [-3.843, 2.516, -8.075], [-1.161, 2.54, -8.015], [1.166, 2.507, -8.009], [1.264, 5.034, -7.968], [-2.511, 2.554, -7.192], [-2.52, 4.998, -7.192], [0.021, 5.102, -7.084], [-2.524, 7.481, -7.078], [0.001, 2.527, -7.019], [-2.515, 3.777, -6.268], [-2.52, 1.294, -6.235], [-2.515, 6.253, -6.236], [-0.0, 3.801, -6.197], [-0.0, 1.242, -6.2], [-1.263, 6.297, -5.344], [-1.264, 3.787, -5.337], [-3.772, 3.768, -5.342], [1.266, 3.769, -5.33], [-1.259, 1.261, -5.33], [-3.775, 2.518, -4.452], [-1.261, 5.041, -4.45], [-1.258, 2.518, -4.449], [-3.775, 5.029, -4.443], [1.258, 5.036, -4.444], [0.0, 5.036, -3.561], [-2.518, 2.518, -3.561], [-2.518, 5.036, -3.561], [0.0, 0.0, -3.561], [0.0, 2.518, -3.561], [0.0, 6.294, -2.67], [-2.518, 3.777, -2.67], [-2.518, 6.294, -2.67], [0.0, 1.259, -2.67], [0.0, 3.777, -2.67], [1.259, 3.777, -1.78], [-1.259, 1.259, -1.78], [-1.259, 3.777, -1.78], [-1.259, 6.294, -1.78], [-3.777, 3.777, -1.78], [1.259, 5.036, -0.89], [-1.259, 2.518, -0.89], [-1.259, 5.036, -0.89], [-3.777, 2.518, -0.89], [1.259, 2.518, -0.89], [-2.518, 5.036, 0.0], [0.0, 0.0, 0.0], [0.0, 2.518, 0.0], [0.0, 5.036, 0.0], [-2.518, 2.518, 0.0], [-2.518, 6.294, 0.89], [0.0, 1.259, 0.89], [0.0, 3.777, 0.89], [-2.518, 1.259, 0.89], [-2.518, 3.777, 0.89], [-1.259, 3.777, 1.78], [-1.259, 6.294, 1.78], [-3.777, 3.777, 1.78], [1.259, 3.777, 1.78], [-1.259, 1.259, 1.78], [-1.259, 5.036, 2.67], [-3.777, 2.518, 2.67], [1.259, 2.518, 2.67], [1.259, 5.036, 2.67], [-1.259, 2.518, 2.67], [0.0, 2.518, 3.561], [0.0, 5.036, 3.561], [-2.518, 2.518, 3.561], [-2.518, 5.036, 3.561], [0.0, 0.0, 3.561], [-2.518, 3.776, 4.443], [-2.522, 6.299, 4.444], [0.002, 6.285, 4.457], [-0.002, 3.776, 4.455], [-0.008, 1.264, 4.457], [-1.26, 6.274, 5.312], [-3.778, 3.791, 5.31], [-1.261, 3.742, 5.349], [1.254, 3.814, 5.347], [-1.261, 1.261, 5.389], [-3.78, 2.511, 6.14], [-1.274, 4.971, 6.199], [1.269, 2.583, 6.189], [-1.27, 2.49, 6.311], [1.263, 5.068, 6.309], [-2.524, 5.033, 7.077], [-4.947, 2.537, 7.126], [-2.62, 2.504, 7.144], [-0.069, 5.019, 7.2], [0.064, 2.536, 7.189], [-2.134, 6.288, 7.87], [-2.941, 3.79, 7.881], [-0.526, 6.278, 7.987], [0.499, 1.266, 7.956], [0.002, 3.774, 8.039], [1.54, 3.827, 9.571], [-1.616, 3.823, 9.826], [-0.215, 6.326, 10.195], [0.156, 1.264, 10.071], [-2.306, 6.694, 12.021], [0.55, 2.288, 12.649], [-1.285, 4.695, 13.712], [-2.366, 2.084, 13.125], [1.614, 4.842, 14.666], [-3.513, 3.981, 15.413], [-1.036, 2.707, 15.748], [-1.001, 5.882, 16.606], [-0.048, 0.965, 17.828], [1.187, 3.491, 17.536], [-2.171, 3.315, 18.576], [0.163, 5.47, 19.393], [-2.252, 6.894, 20.145]]}, "structure_relaxed_in_r2scan": {"lattice_angstrom": [[2.518, 5.035, 0.0], [-5.035, 2.518, 0.0], [-3.208, -0.776, 33.997]], "species": ["Bi", "Au", "Bi", "Au", "Au", "Au", "C", "C", "C", "C", "C", "C", "C", "C", "C", "C", "C", "C", "C", "C", "C", "C", "C", "C", "C", "C", "C", "C", "C", "C", "C", "C", "C", "C", "C", "C", "C", "C", "C", "C", "C", "C", "C", "C", "C", "C", "C", "C", "C", "C", "C", "C", "C", "C", "C", "C", "C", "C", "C", "C", "C", "C", "C", "C", "C", "C", "C", "C", "C", "C", "C", "C", "C", "C", "C", "C", "C", "C", "C", "C", "C", "C", "C", "C", "C", "C", "C", "C", "C", "C", "C", "C", "C", "C", "C", "C", "C", "C", "C", "C", "C", "C", "C", "C", "C", "C", "Au", "Bi", "Au", "Au", "Au", "Bi", "Au", "Au", "Bi", "Au", "Au", "Bi", "Au", "Au", "Bi", "Au", "Au"], "cartesian_positions_angstrom": [[-1.376, 5.772, -13.297], [1.485, 5.394, -12.687], [-3.772, 3.85, -11.161], [-0.905, 3.687, -11.061], [-2.319, 1.296, -10.464], [-2.774, 6.397, -10.435], [-1.245, 6.306, -8.917], [-0.736, 3.778, -8.867], [-4.282, 3.776, -8.851], [0.882, 3.781, -8.77], [-0.879, 1.245, -8.774], [-1.198, 5.05, -8.087], [-3.84, 2.515, -8.07], [-1.169, 2.53, -8.026], [1.172, 2.504, -8.014], [1.26, 5.033, -7.959], [-2.506, 2.549, -7.195], [-2.526, 5.004, -7.19], [0.007, 5.093, -7.089], [-2.527, 7.497, -7.082], [0.002, 2.517, -7.031], [-2.515, 3.776, -6.271], [-2.521, 1.292, -6.242], [-2.521, 6.265, -6.236], [0.002, 3.794, -6.199], [-0.005, 1.241, -6.197], [-1.258, 6.293, -5.349], [-1.259, 3.787, -5.342], [-3.774, 3.768, -5.344], [1.261, 3.774, -5.327], [-1.266, 1.266, -5.331], [-3.777, 2.513, -4.454], [-1.26, 5.04, -4.452], [-1.261, 2.524, -4.449], [-3.777, 5.032, -4.449], [1.258, 5.04, -4.445], [0.0, 5.036, -3.561], [-2.518, 2.518, -3.561], [-2.518, 5.036, -3.561], [0.0, 0.0, -3.561], [0.0, 2.518, -3.561], [0.0, 6.294, -2.67], [-2.518, 3.777, -2.67], [-2.518, 6.294, -2.67], [0.0, 1.259, -2.67], [0.0, 3.777, -2.67], [1.259, 3.777, -1.78], [-1.259, 1.259, -1.78], [-1.259, 3.777, -1.78], [-1.259, 6.294, -1.78], [-3.777, 3.777, -1.78], [1.259, 5.036, -0.89], [-1.259, 2.518, -0.89], [-1.259, 5.036, -0.89], [-3.777, 2.518, -0.89], [1.259, 2.518, -0.89], [-2.518, 5.036, 0.0], [0.0, 0.0, 0.0], [0.0, 2.518, 0.0], [0.0, 5.036, 0.0], [-2.518, 2.518, 0.0], [-2.518, 6.294, 0.89], [0.0, 1.259, 0.89], [0.0, 3.777, 0.89], [-2.518, 1.259, 0.89], [-2.518, 3.777, 0.89], [-1.259, 3.777, 1.78], [-1.259, 6.294, 1.78], [-3.777, 3.777, 1.78], [1.259, 3.777, 1.78], [-1.259, 1.259, 1.78], [-1.259, 5.036, 2.67], [-3.777, 2.518, 2.67], [1.259, 2.518, 2.67], [1.259, 5.036, 2.67], [-1.259, 2.518, 2.67], [0.0, 2.518, 3.561], [0.0, 5.036, 3.561], [-2.518, 2.518, 3.561], [-2.518, 5.036, 3.561], [0.0, 0.0, 3.561], [-2.516, 3.772, 4.443], [-2.524, 6.298, 4.441], [0.005, 6.286, 4.454], [-0.004, 3.779, 4.454], [-0.006, 1.265, 4.457], [-1.258, 6.278, 5.308], [-3.773, 3.794, 5.308], [-1.261, 3.747, 5.353], [1.254, 3.807, 5.34], [-1.263, 1.26, 5.386], [-3.776, 2.513, 6.141], [-1.271, 4.982, 6.203], [1.264, 2.577, 6.188], [-1.271, 2.491, 6.307], [1.272, 5.064, 6.298], [-2.53, 5.038, 7.071], [-4.949, 2.534, 7.121], [-2.608, 2.502, 7.141], [-0.053, 5.022, 7.196], [0.061, 2.529, 7.176], [-2.15, 6.289, 7.869], [-2.931, 3.786, 7.865], [-0.51, 6.285, 7.994], [0.499, 1.267, 7.957], [0.0, 3.763, 8.023], [1.529, 3.838, 9.54], [-1.577, 3.817, 9.787], [-0.185, 6.336, 10.204], [0.19, 1.274, 10.088], [-2.36, 6.588, 11.977], [0.456, 2.343, 12.7], [-1.295, 4.597, 13.726], [-2.397, 1.991, 12.937], [1.616, 4.99, 14.589], [-3.522, 3.958, 15.343], [-1.084, 2.683, 15.866], [-1.111, 5.769, 16.472], [0.002, 0.857, 17.693], [1.173, 3.427, 17.589], [-2.224, 3.339, 18.71], [0.244, 5.498, 19.339], [-2.115, 7.083, 20.135]]}}], "run_times": ["structure search with the learned potential PET-MAD (123 atoms): 934 s on 16 vCPUs (AMD EPYC).", "r²SCAN relaxation in our DFT code (123 atoms): 190 s on 16 vCPUs (Intel Xeon).", "r²SCAN single point in our DFT code (123 atoms): 208 s on 16 vCPUs (AMD EPYC)."]}